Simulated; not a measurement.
{"fragment": "H2", "formula": "H2", "covered_by": "I*, 7 in the cell, or 7.5 a nm²", "face": "NiAl(110)", "about": "Part of a network of reactions for the thermal atomic layer deposition of NiAl on itself. The slab was cut from the crystal at rev-vdW-DF2's lattice (a = 2.881 Å), and is 6.2 Å thick, with its lowest 50% of atoms held and Al and Ni outermost. In rev-vdW-DF2 it had the lowest surface energy of 8 endings of 5 low-index faces that aren't polar, each in its smallest cell, at chemical potentials midway between those of the film's equilibria with its two neighbouring solids. In rev-vdW-DF2's tests of this slab with Cl, CO and an adatom, a finer k-mesh than the energies' moved an energy of adsorption by up to 0.02 eV (1.2%), a wider cell (where the site was the same) by 0.01 eV (1.1%), and more held layers by 0.04 eV (2.9%), where the percentages are of those energies' mean size.", "method": "Plane-wave PAW DFT in our DFT code. rev-vdW-DF2 made the structures and vibrations, from starts that learned potentials proposed, and r²SCAN+rVV10, optB88-vdW and RPBE are single points on those structures. optB88-vdW is close kin to rev-vdW-DF2, so their agreement shows little. RPBE has no dispersion, so it binds large fragments too weakly, to the slab and to each other. A star marks what is adsorbed. Energies are electronic, with no zero-point energy unless they say so. PET-MAD ran with D3 dispersion. The slab is Al32Ni32, with its lowest 32 atoms held, in a cell of 0.94 nm² by 25 Å, with a dipole correction. Its k-mesh is 2×2 shifted for structures and 3×3 for energies, which are extrapolated from a Gaussian smearing of 0.2 eV. Each energy had a search for lower electronic states. rev-vdW-DF2's also tested for a magnet, and the other methods have spin only where it found one. In a bond or a structure the slab's atoms are marked (s) and the layer's (l), and z is from the slab's highest atom under the layer alone. Atoms count as bonded within 1.22 times the sum of their covalent radii plus 0.1 Å, and hollows of different stacking aren't told apart. Wavenumbers are with the slab held still, so by the reduced mass the stretch of a bond to one of its atoms is too low, by up to about half where that atom is much the lighter. The layer is held still too, so the stretch of a heavy atom's bond to one of its light atoms can be several times too low. The layer's copies are spectators, and whatever the equation names is added to them. Every structure has that same count, which stay whole on the slab but are arranged anew, and its energy is taken against the layer alone, as its own search arranged it, which needn't be the lowest way. What is added can squeeze the spectators into the rest of a small cell, which can cost more than on a wide face at this coverage. Only a metal atom that is added, bare or in a complex, may bond to spectators, and not if one of its ligands is their like. Any other bond to one counts as another species, and so as another step. Whether such a layer would form, or last at a process's temperature, isn't tested here.", "the_layer_alone_in_rev-vdW-DF2": {"copies_by_their_bonds": {"I to 2 Al and 1 Ni": 4, "I to 2 Al and 2 Ni": 2, "I to 1 Al": 1}}, "known_errors": ["Against 9 binding energies of H, O and small molecules on Ru, Rh and Ir, derived from measurements, the mean absolute error was 0.33 eV (29% of the mean size) in rev-vdW-DF2, 0.49 (43%) in r²SCAN+rVV10, 0.33 (29%) in optB88-vdW and 0.29 (25%) in RPBE. In rev-vdW-DF2, all of them were too strong. RPBE's error is mostly that of NH₃ and two alkanes, which it binds too weakly or not at all. In rev-vdW-DF2, 7 differences between them of over 0.2 eV (0.61 on average) were 25% off, and 100% had the right sign. So rev-vdW-DF2 missed our pass mark (0.2 eV and 25%, with differences under 50% off and 85% right in sign). Trends between faces are barely tested. No measured case had a halogen, a precursor or a large ligand, or was on Mo or a compound.", "That check is of clean faces. Among spectators only two values were checked, water's binding among O on Ru and CO's barrier to burning among O on Rh (with 0.44 of a layer, against the measured 0.5), and the mean absolute error was 0.18 eV (20% of the mean size) in rev-vdW-DF2, 0.33 (37%) in r²SCAN+rVV10, 0.18 (21%) in optB88-vdW and 0.27 (30%) in RPBE. These are too few for a pass.", "A lower arrangement may exist. A fragment that is no step's reactant has seldom had such a start.", "Of 161 random states and tops on covered faces, a search twice as long from another seed found one lower by over 0.1 eV for 29 (18%), by 1.12 eV at most, and only a higher one for 25. It found one for 1 of the 2 that had none.", "In 14 random cases with no spin in the narrower cells, VASP's r²SCAN+rVV10 gave the saddles' heights over their two ends within 0.008 eV of this program's on average (1.0% of their mean size), and 0.04 eV at worst."], "search": "The learned potential PET-MAD relaxed 56 starts, and then 40 changes to the lowest. The starts brought the free molecule down onto the layer or into a hole in it, or took its poses from the clean face, so a lower form may lie behind a barrier. Some were set aside, as it left the surface (2 starts); a spectator rose out of contact with the slab (1 start). Another learned potential relaxed the lowest again. DFT relaxed 5 of the proposed structures.", "reaction": "H2(g) → H2*", "its_energy_eV": {"covered": {"rev-vdW-DF2": -0.06, "r²SCAN+rVV10": -0.05, "optB88-vdW": -0.07, "RPBE": 0.01, "range": "0.08 eV, of values near zero (0.02 eV without RPBE)", "signs": "too near zero to tell"}, "clean": {"rev-vdW-DF2": -0.04, "r²SCAN+rVV10": -0.04, "optB88-vdW": -0.05, "RPBE": 0.01}}, "rise_from_the_clean_face_eV": {"rev-vdW-DF2": -0.01, "r²SCAN+rVV10": -0.02, "optB88-vdW": -0.02, "RPBE": 0.0, "range": "0.02 eV, of values near zero (0.01 eV without RPBE)", "signs": "too near zero to tell"}, "entrance": {"about": "A rough estimate of what it costs to get through the layer. PET-MAD pressed the molecule through the layer onto the slab and lifted it off in several ways, and DFT relaxed only the highest point of the lowest one or two, with the height of its centre held and springs that keep its bonds from stretching far, which can raise it. A point whose layer then moved by over 0.8 Å is passed over, so the easiest way in may be lower. It lay 1.8 Å from the slab. That is no saddle, it includes any rearranging of the layer, and the factor has no entropy.", "above_the_free_molecule_eV": {"rev-vdW-DF2": 0.73, "r²SCAN+rVV10": 0.66, "optB88-vdW": 0.77, "RPBE": 1.13, "range": "0.47 eV, 57% of their mean size (0.11 eV without RPBE)", "signs": "agree"}, "°C": [200, 300, 400], "log10_Boltzmann_factor": {"rev-vdW-DF2": [-7.8, -6.4, -5.5], "r²SCAN+rVV10": [-7.0, -5.8, -4.9], "optB88-vdW": [-8.2, -6.8, -5.8], "RPBE": [-12.1, -10.0, -8.5], "range": [5.1, 4.2, 3.6], "range_without_RPBE": [1.2, 1.0, 0.9]}}, "in_rev-vdW-DF2": {"bonded": "it lies clear of the slab", "bonded_on_the_clean_face": "no bond to the slab", "bonds_to_the_slab_Å": "none, and the nearest contact is 5.32 Å", "own_bonds_Å": {"H1–H2": 0.75}, "bader_charge_e": -0.01, "bader_charges_e": {"H1": -0.01, "H2": 0.0}, "work_function_eV": {"the_layer_alone": 4.77, "with_it": 4.77}, "wavenumbers_cm-1": "17i 123 148 158 165 4274", "to_the_nearest_spectators_Å": ["H2–I(l) 3.61", "H2–I(l) 3.66", "H2–I(l) 3.81"], "structure_Å": "H1 0.00 0.00 4.87; H2 0.69 -0.20 4.65; I(l) 1.89 1.65 1.80; I(l) 0.35 -2.25 1.64; I(l) 3.86 -1.13 2.75"}, "run_times": ["a search for a fragment's layers with the learned potential PET-MAD (74 atoms): 964 s on 16 vCPUs (AMD EPYC).", "anneals by molecular dynamics, and relaxations with a learned potential, and not DFT (71 atoms): 58 s on one shared H100.", "relaxations with a learned potential, and not DFT, 2 runs (71 to 73 atoms): 1 to 2 s each on one shared H100.", "rev-vdW-DF2 relaxation of a slab in our DFT code, 10 runs (71 to 73 atoms): 20 to 149 s each on 16 vCPUs (AMD EPYC, Intel Xeon).", "rev-vdW-DF2 single point on a slab in our DFT code, with a search for lower electronic states, 6 runs (71 to 73 atoms): 17 to 637 s each on 16 vCPUs (AMD EPYC, Intel Xeon).", "a search for a fragment's poses with the learned potential PET-MAD (66 atoms): 73 s on 16 vCPUs (AMD EPYC).", "a search for a fragment's poses among spectators with the learned potential PET-MAD (73 atoms): 323 s on 16 vCPUs (AMD EPYC).", "r²SCAN+rVV10 single point on a slab in our DFT code, with a search for lower electronic states, 4 runs (71 to 73 atoms): 114 to 329 s each on 16 vCPUs (AMD EPYC, Intel Xeon).", "optB88-vdW single point on a slab in our DFT code, with a search for lower electronic states, 4 runs (71 to 73 atoms): 35 to 63 s each on 16 vCPUs (AMD EPYC, Intel Xeon).", "RPBE single point on a slab in our DFT code, with a search for lower electronic states, 4 runs (71 to 73 atoms): 22 to 69 s each on 16 vCPUs (AMD EPYC, Intel Xeon).", "rev-vdW-DF2 force constants of an adsorbate by finite differences in our DFT code (73 atoms): 193 s on 16 vCPUs (AMD EPYC).", "rev-vdW-DF2 relaxation with a molecule's height held in our DFT code, with the learned potential PET-MAD choosing the steps, 2 runs (73 atoms): 36 to 115 s each on 16 vCPUs (AMD EPYC, Intel Xeon)."]}